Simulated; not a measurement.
{"formula": "Cs2NaCaCl5", "space_group": "Cmc2_1", "property": "relaxed structure and formation energy", "method": {"name": "r²SCAN+rVV10", "program": "dft"}, "notes": ["The hull is built from a list of measured and predicted phases of these elements, in the same method. Most of those were relaxed by a learned potential and then loosely by DFT, which in a few left the potential's cell as it was.", "A label such as Cs1 counts that element's sites, in the structure's order.", "The formation energy is relative to bcc Cs, bcc Na, fcc Ca and Cl₂ molecules.", "Our list of phases has no other structure of this formula, so none was compared.", "The gap of a halide in r²SCAN+rVV10 is typically 25 to 35% too narrow, by our tests."], "caution": "Some of these results are doubtful; see the notes after them.", "structure": {"cell": {"a": 4.29, "b": 18.511, "c": 14.25}, "sites": [["Cs", "4a", 0, 0.1073, 0], ["Cs", "4a", 0, 0.1399, 0.3947], ["Na", "4a", 0, 0.4891, 0.2217], ["Ca", "4a", 0, 0.2062, 0.6823], ["Cl", "4a", 0, 0.0623, 0.6374], ["Cl", "4a", 0, 0.2833, 0.0588], ["Cl", "4a", 0, 0.3142, 0.3058], ["Cl", "4a", 0, 0.3546, 0.6949], ["Cl", "4a", 0, 0.495, 0.9021]], "relaxed_in": "r²SCAN+rVV10", "before_relaxation": {"source": "a calculated one from the Alexandria database", "space_group": "Cmc2_1", "cell": {"a": 4.363, "b": 19.361, "c": 15.009}, "sites": [["Cs", "4a", 0, 0.0938, 0], ["Cs", "4a", 0, 0.1386, 0.3599], ["Na", "4a", 0, 0.4458, 0.2134], ["Ca", "4a", 0, 0.215, 0.64], ["Cl", "4a", 0, 0.0729, 0.6126], ["Cl", "4a", 0, 0.2741, 0.0196], ["Cl", "4a", 0, 0.3057, 0.2577], ["Cl", "4a", 0, 0.3531, 0.6696], ["Cl", "4a", 0, 0.4993, 0.8732]]}}, "values": {"formation_energy_eV_per_atom": -2.432, "energy_above_hull_meV_per_atom": 61, "cohesive_energy_eV_per_atom": 3.71, "band_gap_eV": 5.46, "gap_is_direct": true, "least_direct_gap_eV": 5.46, "density_g_per_cm3": 2.97, "volume_Å3_per_atom": 31.43, "magnetic_order": "none", "dimensions_of_bonding": 3, "is_polar": true, "nearest_neighbours_Å": {"Na–Cl": 2.59, "Ca–Cl": 2.74, "Cs–Cl": 3.29}, "neighbours": {"Cs1": "8 Cl at 3.30 to 3.79 Å", "Cs2": "8 Cl at 3.29 to 3.75 Å", "Na": "5 Cl (4 at 2.59 to 2.92 and 1 at 3.45 Å) [distorted NaCl₅ trigonal bipyramid]", "Ca": "6 Cl at 2.74 to 2.80 Å [CaCl₆ octahedron, angles 79 to 101°]", "Cl1": "2 Na at 2.64 Å, 1 Ca at 2.74 Å and 2 Cs at 3.70 and 3.75 Å", "Cl2": "2 Ca at 2.78 Å (101° apart) and 3 Cs (1 at 3.36 and 2 at 3.48 Å)", "Cl3": "2 Ca at 2.80 Å (100° apart), 1 Na at 3.45 Å and 3 Cs (1 at 3.47 and 2 at 3.79 Å)", "Cl4": "1 Ca at 2.75 Å, 1 Na at 2.92 Å and 4 Cs (2 at 3.57 and 2 at 3.58 Å)", "Cl5": "1 Na at 2.59 Å and 4 Cs (2 at 3.29 and 2 at 3.30 Å)"}, "lowest_mixture_of_other_formulas": [{"formula": "CsCaCl3", "space_group": "Pm-3m", "share_of_atoms": 0.556, "formation_energy_eV_per_atom": -2.691, "structure_is_from": "the Materials Project"}, {"formula": "CsCl", "space_group": "Pm-3m", "share_of_atoms": 0.222, "formation_energy_eV_per_atom": -2.341, "structure_is_from": "the Materials Project"}, {"formula": "NaCl", "space_group": "Fm-3m", "share_of_atoms": 0.222, "formation_energy_eV_per_atom": -2.147, "structure_is_from": "the Materials Project"}], "energy_above_that_mixture_meV_per_atom": 61}, "notes_on_the_results": {"notes": ["DFT reaches this structure both by itself and after a learned potential has taken the relaxation's first steps. No distortion of lower symmetry was looked for, except any that an order of spins or orbitals brings, so the crystal may be unstable against one.", "The crystal's relaxation moved far from the starting structure.", "Through its 5 Cl, Na shares edges with 2 Ca, and corners with 2 Na (Na–Cl–Na 109°) and 1 Ca. Through its 6 Cl, Ca shares edges with 2 Na and 2 Ca, and a corner with 1 Na. That count leaves out Cs.", "No moments survive from a start with parallel spins.", "The band gap is direct, at Γ. The valence bands are as high at a point near k = (0.09, 0.01, 0), to within 0.01 eV. Here k is in the reciprocal axes of the conventional cell."], "on_the_method": {"known_error": "On compounds with a large volume per atom in our tests, it missed measured formation enthalpies by 0.06 eV per atom and volumes by 1.7% on average. Its competing phases and elements may have used any of our builds. Put on one zero, their energies agreed within 0.13 meV per atom in nine of ten, but about one magnetic run in fifty ended in another state."}}, "run_times": {"relaxation_and_ground_state": ["The learned potential PET-MAD, first guess at the structure, which DFT may not use (18 atoms): 15 s on 4 vCPUs (AMD EPYC).", "r²SCAN+rVV10 single point, 2 runs (18 atoms, 20 k-points, spin-polarised): 39 to 64 s each on 4 vCPUs (Intel Xeon).", "r²SCAN+rVV10 single point (18 atoms, 80 k-points): 14 s on 16 vCPUs (Intel Xeon).", "r²SCAN+rVV10 relaxation, 2 runs (18 atoms): 8 s (10 k-points, 8 steps) and 25 s (20 k-points, 7 steps) on 16 vCPUs.", "r²SCAN+rVV10 single point with band energies, 2 runs (18 atoms, 20 k-points): 19 s (bands at 19 k-points) and 26 s (bands at 55 k-points) on 16 vCPUs (Intel Xeon).", "Together these used 32 vCPU-minutes."]}}